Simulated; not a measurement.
{"formula": "RbFeF4", "space_group": "Pbcm", "property": "magnetic ground state among collinear orders", "method": {"name": "r²SCAN+U (U = 2.5 eV on Fe)", "program": "dft", "known_error": "On oxides and halides with a U in our tests, it told rightly whether a magnet has a net moment or is an antiferromagnet in 158 of 184, missed measured ordered moments by 0.3 μB on average, and gave an order to 10 of 11 that really have none. Its competing phases and elements may have used any of our builds. Put on one zero, their energies agreed within 0.13 meV per atom in nine of ten, but about one magnetic run in fifty ended in another state."}, "notes": ["The moments are spins alone, and a site's is that within a sphere whose radius is about 0.4 of its atom's shortest bond.", "A label such as F3 counts that element's sites, in the structure's order.", "In our tests on five chlorides and bromides, the gap in r²SCAN with a U was up to 1.5 eV too narrow. We have tested no fluoride, whose gap may be several eV too narrow."], "caution": "Some of these results are doubtful; see the notes after them.", "values": {"magnetic_order": "antiferromagnetic", "kind_of_order_is_decided_in_this_method": true, "net_moment_μB_per_formula_unit": 0.0, "site_moments_μB": {"Fe": [4.01, -4.01], "F3": [0.12, -0.12]}, "list_of_orders": [{"order": "the ground state's order (spins opposed in all of the Fe–Fe pairs at 3.84 Å, all at 3.86 Å and all at 6.20 Å)", "energy_meV_per_magnetic_atom": -74}, {"order": "spins opposed in all of the Fe–Fe pairs at 3.84 Å, all at 3.86 Å and none at 6.20 Å", "energy_meV_per_magnetic_atom": -73}, {"order": "spins opposed in half of the Fe–Fe pairs at 3.84 Å, all at 3.86 Å and all at 6.20 Å", "energy_meV_per_magnetic_atom": -57}, {"order": "spins opposed in half of the Fe–Fe pairs at 3.84 Å, all at 3.86 Å and none at 6.20 Å", "energy_meV_per_magnetic_atom": -57}, {"order": "parallel spins", "energy_meV_per_magnetic_atom": 0}]}, "structure": {"cell": {"a": 6.206, "b": 7.67, "c": 7.715}, "sites": [["Rb", "4d", 0.4864, 0.2053, 0.25], ["Fe", "4a", 0, 0, 0], ["F", "4c", 0.0875, 0.25, 0], ["F", "4d", 0.069, 0.514, 0.25], ["F", "8e", 0.2873, 0.5568, 0.5463]], "relaxed_in": "r²SCAN+U (U = 2.5 eV on Fe)", "starting_structure": "a measured one from the Crystallography Open Database"}, "measured": ["The measured magnetic order is antiferromagnetic (quoted by Eibschütz et al., Solid State Communications, 1972).", "A real order can be non-collinear, or repeat over a longer distance than any of the few arrangements that are calculated."], "ground_state": {"method": "r²SCAN+U", "program": "dft", "energy_above_hull_meV_per_atom": 0}, "notes_on_the_results": {"notes": ["By their coarse meshes of k-points, the list's energies can be several meV off.", "Spins are opposed in all of the Fe–Fe pairs at 3.83 Å and in all at 3.86 Å. The pairs that F bridges at over 140° are Fe–F–Fe at 3.83 Å (148°) and 3.86 Å (154°), all opposed.", "This is the lowest state found from 19 collinear starts. The list's distances and energies, per Fe, are from rougher runs with fewer k-points, on the structure relaxed from parallel spins. With the two compared states relaxed and with the full k-points, this state lies 76 meV per Fe below parallel spins. The list leaves out further states, from −54 up."]}}